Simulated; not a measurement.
{"formula": "CrF3", "space_group": "Fd-3m", "property": "magnetic ground state among collinear orders", "method": {"name": "r²SCAN+U (U = 1 eV on Cr)", "program": "dft", "known_error": "On oxides and halides with a U in our tests, it told rightly whether a magnet has a net moment or is an antiferromagnet in 158 of 184, missed measured ordered moments by 0.3 μB on average, and gave an order to 10 of 11 that really have none. Its competing phases and elements may have used any of our builds. Put on one zero, their energies agreed within 0.13 meV per atom in nine of ten, but about one magnetic run in fifty ended in another state."}, "notes": ["The moments are spins alone, and a site's is that within a sphere whose radius is about 0.4 of its atom's shortest bond.", "In our tests on five chlorides and bromides, the gap in r²SCAN with a U was up to 1.5 eV too narrow. We have tested no fluoride, whose gap may be several eV too narrow."], "caution": "Some of these results are doubtful; see the notes after them.", "structure": {"origin_choice": 2, "cell": {"a": 10.174}, "sites": [["Cr", "16c", 0, 0, 0], ["F", "48f", 0.3131, 0.125, 0.125]], "relaxed_in": "r²SCAN+U (U = 1 eV on Cr)", "starting_structure": "a calculated one from the Open Quantum Materials Database"}, "values": {"magnetic_order": "antiferromagnetic", "kind_of_order_is_decided_in_this_method": true, "net_moment_μB_per_formula_unit": 0.0, "site_moments_μB": {"Cr": [2.4, -2.4]}, "list_of_orders": [{"order": "spins opposed in 2/3 of the Cr–Cr pairs at 3.59 Å and 2/3 at 6.23 Å", "energy_meV_per_magnetic_atom": -6.8}, {"order": "the ground state's order (spins opposed in 2/3 of the Cr–Cr pairs at 3.59 Å and 1/3 at 6.23 Å)", "energy_meV_per_magnetic_atom": -6.5}, {"order": "spins opposed in half of the Cr–Cr pairs at 3.59 Å and half at 6.23 Å", "energy_meV_per_magnetic_atom": -5.1}, {"order": "spins opposed in 1/3 of the Cr–Cr pairs at 3.59 Å and 2/3 at 6.23 Å", "energy_meV_per_magnetic_atom": -3.0}, {"order": "parallel spins", "energy_meV_per_magnetic_atom": 0}]}, "ground_state": {"method": "r²SCAN+U", "program": "dft", "energy_above_hull_meV_per_atom": 19}, "notes_on_the_results": {"notes": ["By their coarse meshes of k-points, the list's energies can be several meV off.", "The crystal lies 19 meV per atom above another structure of this formula, a measured one (COD 2102652) in space group R-3c.", "Spins are opposed in 2/3 of the Cr–Cr pairs at 3.60 Å. The pairs that F bridges at over 140° are Cr–F–Cr at 3.60 Å (141°), 2/3 opposed.", "This is the lowest state found from six collinear starts. The list's distances and energies, per Cr, are from rougher runs with fewer k-points, on the structure relaxed from parallel spins. With the two compared states relaxed and with the full k-points, this state lies 7.5 meV per Cr below parallel spins. The order that is lowest in the list has no final run to set against this one, so the pattern of the opposed spins is in doubt. In rougher runs, whose k-points may differ, another magnetic order lies only 1.4 meV per Cr above the one that is given, and has a gap in r²SCAN+U that is about 0.5 eV narrower. The list leaves out the state without moments, which lies at +3278.", "In its magnetic order, a distortion shifts atoms by up to 0.02 Å, which is averaged out in the structure that is given."]}}